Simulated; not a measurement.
{"formula": "Fe3Ge2", "space_group": "P-6m2", "property": "optical response and colour of a metal", "method": {"name": "r²SCAN", "program": "dft", "known_error": "In our tests on 21 metals, its reflectance near 633 nm missed the measured one by 4 percentage points in the median, but by 19 to 28 in copper, TiN and AuAl₂, and in an earlier test by 38 in VN."}, "notes": ["The spectrum is that of independent particles, without local fields or spin–orbit coupling. The free electrons' damping isn't calculated, but taken as 0.1 eV. The transitions between bands are smeared by 0.1 eV, and their lifetimes, which would smooth peaks and dips, are left out.", "A reflectance is a flat surface's at normal incidence, and the colour is that of its mirror reflection in daylight. They and ε are means over polarisations. The film is free-standing and has that mean ε, and the sunlight is AM1.5G. The sphere is far smaller than the wavelength, and a value for a range is a mean over photon energy.", "These are the figures of the magnetic order that is given, and can change much with that order. The plasma energy and colour can be far off if the moments are false.", "The lowest plasmon is taken as the first energy at which ε₁ rises through zero with an ε₂ under 2, or under 5 if that zero is sharp. The strongest peak of energy loss can lie far higher. Over 8 eV ε₁ often grazes zero, so the plasmon can be many eV wide, and another zero could have counted. Its energy hasn't been tested against measurement.", "The remaining notes are on the crystal's structure and ground state.", "r²SCAN puts the magnetic metals Cr, Fe and Co too low in energy beside many of their compounds, so one that has been made can seem unstable, most of all where that element is among its competing phases.", "r²SCAN can give a metal moments that are too large, or that the real one lacks, and can choose the wrong order."], "structure": {"cell": {"a": 4.003, "c": 4.955}, "sites": [["Fe", "1a", 0, 0, 0], ["Fe", "2h", "1/3", "2/3", 0.2565], ["Ge", "1b", 0, 0, 0.5], ["Ge", "1e", "2/3", "1/3", 0]], "relaxed_in": "r²SCAN", "starting_structure": "a calculated one from the Alexandria database"}, "values": {"unscreened_plasma_energy_of_free_electrons_eV": 4.51, "least_unscreened_plasma_energy_over_polarisations_eV": 3.65, "polarisation_of_plasmon_and_onset": "across c", "lowest_plasmon_eV": 18.86, "interband_onset_eV": null, "reflectance_percent": {"450 nm": 48, "550 nm": 54, "633 nm": 57, "650 nm": 56}, "permittivity_at_633_nm": {"ε1": -0.85, "ε2": 24}, "interband_ε2": {"0.5 eV": 34, "0.75 eV": 26, "1 eV": 30, "1.25 eV": 26, "1.5 eV": 24, "2 eV": 23, "3 eV": 12, "5 eV": 11}, "plasmonic_quality_−ε1/ε2_at_633_nm": 0.04, "colour_CIELAB": {"L*": 79, "a*": 0, "b*": 6, "C*": 6}, "sunlight_absorbed_by_an_opaque_piece_percent": 43, "daylight_through_a_10_nm_film_percent": 24, "width_of_hyperbolic_range_eV": 0.0, "absorption_of_a_small_sphere_in_water_um2_per_um3": {"400 to 700 nm": 17, "700 to 1350 nm": 5.2}, "mean_interband_ε2_from_800_to_2500_nm": 27}, "ground_state": {"method": "r²SCAN", "program": "dft", "energy_above_hull_meV_per_atom": 94, "magnetic_order": "ferromagnetic"}, "notes_on_the_results": {"notes": ["The free electrons' plasma energy is 4.51 eV (4.9 across c and 3.7 along c). The plasmon is given for light polarised across c, where the crystal conducts best. That polarisation's ε₁ first rises through zero at 3.28 eV, but with an ε₂ of 9.7 that is too damped to count as a plasmon. The lowest zero that is sharp, or has little loss, is the plasmon at 18.86 eV.", "Up to 8 eV, the mean ε₂ of the transitions between bands has a local peak of 11 at 5.5 eV. For light polarised across c, the ε₂ of the transitions between bands is already over 1 at 0.3 eV, the lowest energy that is looked at, so no onset is given. A clear window, in which it stays under 1 just above the plasmon, is looked for only where the plasmon lies under 5 eV.", "At 633 nm, depending on the polarisation, it reflects 55% across c and 61% along c, a contrast of 6 points.", "The absorption of a small sphere of it in water has no strong, clear peak between 0.5 and 5 eV, but rises to 38 μm² per μm³ by 5 eV. The sphere's plasmon needs ε₁ near −3.5 and a small ε₂.", "From 0.70 eV to 1.95 eV, ε₁ is negative for one polarisation and positive for another, and that is the widest of several such stretches. But to count as hyperbolic it has to be larger in size than ε₂ in both, and no such range is 0.05 eV wide. Within that stretch it comes nearest at 0.80 eV, where ε is −9.3 + 28i across c and 4.3 + 37i along c.", "The remaining notes are on the crystal's structure and ground state.", "Another structure of this formula, one built by analogy with a form of Fe₃Sn₂, in space group R-3m, lies 70 meV per atom below the crystal."]}, "run_times": {"this_property": ["r²SCAN single point with independent-particle optics (5 atoms, 1,440 k-points, 38 empty bands, spin-polarised): 23 min on 4 vCPUs (AMD EPYC)."]}}